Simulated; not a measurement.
{"formula": "PaSeBr", "space_group": "Pmmn", "property": "magnetic ordering temperature, exchange couplings and magnons", "method": {"name": "r²SCAN linear response, with a classical Monte Carlo", "program": "The DFT code and UppASD 6.0.2", "known_error": "Our tests had too few crystals with such spins to give its error, but a weak ferromagnet's temperature can be over ten times too high."}, "notes": ["These values belong to the calculated collinear order, which may well not be the real one, and another order would have others.", "The spins are turned slightly, with all the electrons free to relax, and the energy is mapped on E = −Σ J e·e over pairs of unit vectors, so a positive J favours parallel spins.", "The response is on a k-mesh of 324 points, with 132 empty bands and a smearing of 0.1 eV.", "The Curie–Weiss temperature is much rougher than an ordering temperature, and can have the wrong sign where couplings compete.", "The remaining notes are on the crystal's structure and ground state.", "Few compounds of Pa have been made, so a missing competing phase is likelier than usual.", "A partly filled 5f shell has several states in r²SCAN, and a calculation can end in one that is up to 0.1 eV per atom above the lowest, with another gap and another ranking of the magnetic orders.", "r²SCAN puts the filled 5f levels of protactinium too high and the empty ones too low, which can close a gap.", "Without a U, r²SCAN+rVV10 can turn an insulating oxide or halide with moments into a metal.", "r²SCAN+rVV10 can give a metal moments that are too large, or that the real one lacks, and can choose the wrong order."], "caution": "Some of these results are doubtful; see the notes after them.", "structure": {"origin_choice": 2, "cell": {"a": 3.802, "b": 5.659, "c": 8.33}, "sites": [["Pa", "2a", 0.25, 0.25, 0.13], ["Se", "2b", 0.25, 0.75, 0.1355], ["Br", "2b", 0.25, 0.75, 0.6097]], "relaxed_in": "r²SCAN+rVV10", "starting_structure": "a calculated one from the Alexandria database"}, "values": {"neel_temperature_K": null}, "ground_state": {"method": "r²SCAN+rVV10", "program": "dft", "energy_above_hull_meV_per_atom": 96, "magnetic_order": "antiferromagnetic"}, "notes_on_the_results": {"notes": ["Because of the f moments of Pa, none of the figures below is given as a value.", "An oxide or a halide without a gap is often a false metal, whose couplings can be far from the real crystal's.", "In this calculation it is a metal. Its spins are Pa 1.53 μB, with what they induce around them. Spin–orbit coupling is left out, and the functional describes the f moments of Pa badly, so what follows may be far from the truth.", "The chief couplings in meV, each with the first atom's number of such neighbours and how their spins lie: Pa–Pa +73.7 (2 at 3.80 Å, parallel), +27.1 (2 at 4.04 Å, parallel), +5.7 (2 at 4.04 Å, opposed), −2.5 (2 at 5.66 Å, opposed), −13.9 (2 at 6.72 Å, parallel), −4.2 (2 at 6.72 Å, opposed), −0.18 (2 at 7.04 Å, opposed), +0.13 (2 at 7.04 Å, parallel). They are chosen by strength, number and nearness, and the strongest left out is Pa–Pa −4.1 (2 at 8.96 Å, opposed), −0.3 (2 at 8.96 Å, parallel).", "All of one atom's couplings add up to: Pa +186 meV. In such a sum each counts as positive where it favours this order. The model fades them out between 7 and 14 Å, and each sum is of the faded ones, though the chief couplings are given whole. Pairs that the crystal's symmetry relates have different couplings in this order, which no Heisenberg model on a rigid lattice would give. One cause may be that the order strains the cell, so that the pairs' lengths differ from those listed by up to 0.12 Å. The couplings are therefore averaged, and then add up to: Pa +156 meV. In the model, parallel spins lie 6.9 meV per spin below this order, with the structure held.", "Cooled in UppASD, the model ends in a spiral or canted state, 10 meV per spin below this order. That gain is 11.8% of the cooled state's energy. In that state the Pa–Pa pairs at 4.04 Å that are opposed in this order have a mean cosine of +0.71, and the Pa–Pa pairs at 6.72 Å that are opposed in this order have a mean cosine of +0.71. That is for the averaged couplings. With those that were calculated, a small turn lowers this order's energy.", "In a classical Monte Carlo (UppASD) the cooled state orders at 213 K, against 686 K in mean field. That state isn't the collinear order that was calculated. Couplings from small turns may not hold so far from the calculated order, so they suggest only that turning some spins would lower it. In one direction its order has next to no stiffness, since its layers or chains are hardly coupled or since couplings cancel, and a lone layer or chain of such spins never quite orders. So the Monte Carlo's figure is only an estimate: the temperature at which the order spreads across the finite sample that was simulated, or across one of its layers. Whether and where the real crystal orders would depend on its anisotropy and on quantum fluctuations, which are left out. The Curie–Weiss temperature is +658 K.", "The remaining notes are on the crystal's structure and ground state.", "The crystal's relaxation began in space group P2_1/m with 6 atoms in the primitive cell, and ended within 0.03 Å of the higher symmetry of space group Pmmn.", "The ground state's moments on protactinium are the spins alone, without the orbital moments that spin–orbit coupling brings. The real moments on protactinium, and their order, may be quite different, or they may vanish.", "In its magnetic order, a distortion strains the crystal by up to 1.1% and shifts atoms by up to 0.06 Å, which is averaged out in the structure that is given."]}, "run_times": {"this_property": ["r²SCAN single point (12 atoms, 48 k-points, spin-polarised, light settings): 12 s on 16 vCPUs (Intel Xeon).", "r²SCAN single point with exchange couplings (12 atoms, 324 k-points, spin-polarised): 86 min on 32 vCPUs (Intel Xeon).", "UppASD, classical Heisenberg Monte Carlo temperature scan with the model's ground state (4 spins and 244 couplings per cell, supercells of some thousands of spins): 47 s on 16 vCPUs (AMD EPYC).", "Together these used 46 vCPU-hours."]}}